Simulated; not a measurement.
{"formula": "Sc3Ru3GaGe2", "space_group": "P-62m", "property": "Mössbauer parameters", "of": {"nucleus": "99Ru"}, "method": {"name": "r²SCAN", "program": "dft", "known_error": "In our tests its isomer shifts missed 11 measured ones by 0.06 mm/s on average, of a range of 1.9."}, "notes": ["The parameters are for atoms at rest. Velocities are for the γ ray of 89.4 keV. The coupling is eQVzz, for the excited level's tabulated quadrupole moment Q of +231 mb (Stone, IAEA, INDC(NDS)-0833, 2021).", "The isomer shift is against Ru metal, from the density at the nucleus by a straight line that is fitted to the measured shifts of 11 sites. Four of those are complex ions, which we calculated in salts of our own choice. We haven't compared this nucleus's calculated couplings with measured ones."], "values": {"sites": {"Ru": {"isomer_shift_mm_per_s": -0.38, "quadrupole_coupling_mm_per_s": 0.51, "Vzz_1e21_V_per_m2": 6.54, "asymmetry": 0.0, "Vzz_axis": "along c"}}}, "structure": {"cell": {"a": 6.997, "c": 3.415}, "sites": [["Sc", "3f", 0.3944, 0, 0], ["Ru", "3g", 0.7399, 0, 0.5], ["Ga", "1a", 0, 0, 0], ["Ge", "2d", "1/3", "2/3", 0.5]], "relaxed_in": "r²SCAN", "starting_structure": "a guess, made by putting other elements into another crystal's structure, and relaxing or resizing it with learned potentials"}, "ground_state": {"method": "r²SCAN", "program": "dft", "energy_above_hull_meV_per_atom": 0, "magnetic_order": "none"}, "notes_on_the_results": {"notes": ["By Löwdin's projections, Ru's d orbitals hold 7.45 electrons, and dxy + dx²−y² − (dxz + dyz)/2 − dz² is +0.01, with z along the axis of Vzz. These counts move charge from anions to cations, so they compare only between sites with like neighbours, and to about 0.03 electron. A positive imbalance makes Vzz more positive, but uneven p orbitals, which aren't counted, often outweigh it."]}, "run_times": {"this_property": ["r²SCAN single point with electric field gradients (9 atoms, 3,456 k-points): 25 s on 16 vCPUs (AMD EPYC).", "r²SCAN single point with electric field gradients (9 atoms, 1,539 k-points): 52 s on 4 vCPUs (AMD EPYC).", "r²SCAN single point (9 atoms, 735 k-points): 31 s on 4 vCPUs (AMD EPYC).", "Together these used 12 vCPU-minutes."]}}